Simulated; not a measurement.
{"series": "X–H → bare X + H in a nearby bond (X is the site's own atom), at the dangling bond that H107 leaves in a stack of SiO₂ on relaxed Si₀.₇₅Ge₀.₂₅(001), and in stacks of the same bonding, by the channel's share of Ge", "what_changes": "the channel's share of Ge", "about": "These values are gathered from the members' own records, and the series may have further members that aren't given here. A pair of members is compared in the methods that have both. The methods disagree on it if two put it in opposite orders, each by more than any stated margin, and it's otherwise too close to tell if one is within that margin. Signs are counted likewise. A percentage is null where the mean size is within the margin. Agreement between methods doesn't show that they're right.", "quantities": [{"quantity": "the barrier from the start, in eV", "methods_and_checks": [{"for": ["50%: a dangling bond on Ge, backed by two Si and one Ge, with Si₀.₅Ge₀.₅"], "about": "Plane-wave PAW DFT, with waves that fade out about a cutoff of 510 eV and end at 561, the one k-point (¼, ¼, ¼) and 0.01 eV of Gaussian smearing. A learned potential proposed each route, and r²SCAN and HSE06 each relaxed its ends and its elastic band, unless a member's note says otherwise. The other hybrids are single points on HSE06's path, and the other functionals on r²SCAN's. Each member has its own lowest route, so the partner atoms can differ, as well as what the series changes. A route has a start and an end. Each is this route's own local minimum, with the reactants or the products side by side, and their lowest form can lie well under it. Against 10 measured activation energies of H₂'s reaction with dangling bonds and of the H's loss, with zero-point terms, HSE06 was 0.35 eV off on average (16% of their size). That missed our marks, but beat predicting no change between like cases. The others' mean misses were: HISS 0.36 eV (17%), r²SCAN 0.39 eV (18%). At the Si and Ge of a channel, its barriers counted from H₂ in the gas were on average 0.33 eV too low (21%), and its energies to free an H atom 0.48 eV too high (18%). Some of the measured barriers count from H₂ dissolved in the oxide, which could move that first error by 0.1 eV (6%) either way. Those are all in Si, SiGe, SiC or SiO₂, and no other material's, passivant's or step's energy was checked."}, {"for": ["75%: a dangling bond on Ge, backed by two Si and one Ge, with Si₀.₂₅Ge₀.₇₅"], "about": "Plane-wave PAW DFT, with waves that fade out about a cutoff of 510 eV and end at 561, the one k-point (¼, ¼, ¼) and 0.01 eV of Gaussian smearing. A learned potential proposed each route, and r²SCAN and HSE06 each relaxed its ends and its elastic band, unless a member's note says otherwise. The other hybrids are single points on HSE06's path, and the other functionals on r²SCAN's. Each member has its own lowest route, so the partner atoms can differ, as well as what the series changes. A route has a start and an end. Each is this route's own local minimum, with the reactants or the products side by side, and their lowest form can lie well under it. Against 10 measured activation energies of H₂'s reaction with dangling bonds and of the H's loss, with zero-point terms, HSE06 was 0.35 eV off on average (16% of their size). That missed our marks, but beat predicting no change between like cases. The others' mean misses were: HISS 0.36 eV (17%), r²SCAN 0.39 eV (18%). At the Si and Ge of a channel, its barriers counted from H₂ in the gas were on average 0.33 eV too low (21%), and its energies to free an H atom 0.48 eV too high (18%). Some of the measured barriers count from H₂ dissolved in the oxide, which could move that first error by 0.1 eV (6%) either way. Those are all in Si, SiGe, SiC or SiO₂, and no other material's, passivant's or step's energy was checked. On SiO₂ on relaxed Si₀.₂₅Ge₀.₇₅(001): The alloy's order has two planes of pure Ge and two of half Ge in turn, which a trend with depth will follow."}], "members": [{"member": "50%: a dangling bond on Ge, backed by two Si and one Ge, with Si₀.₅Ge₀.₅", "HSE06": 2.21, "HISS": 2.49, "r²SCAN": 2.14, "RPBE": 1.9}, {"member": "75%: a dangling bond on Ge, backed by two Si and one Ge, with Si₀.₂₅Ge₀.₇₅", "note": "In HSE06 the path passes a well of at least 0.26 eV, so it is more than one step, and only one of its tops was climbed. In r²SCAN the path passes a well of at least 0.25 eV, so it is more than one step, and only one of its tops was climbed.", "HSE06": 2.22, "HISS": 2.5, "r²SCAN": 2.15, "RPBE": 1.91}], "agreement": {"margin": 0.05, "all methods": {"on_each_member's_sign": {"agree": 2, "disagree": 0}, "on_each_pair's_order": {"agree": 0, "disagree": 0, "too_close_to_tell": 1}}, "HISS against HSE06": {"on_each_member's_sign": {"agree": 2, "disagree": 0}, "on_each_pair's_order": {"agree": 0, "disagree": 0, "too_close_to_tell": 1}, "mean_difference": 0.28, "mean_absolute_difference_as_percent_of_the_mean_size": 12.6, "mean_absolute_difference_in_changes_between_members_as_percent_of_their_mean_size": null}, "r²SCAN against HSE06": {"on_each_member's_sign": {"agree": 2, "disagree": 0}, "on_each_pair's_order": {"agree": 0, "disagree": 0, "too_close_to_tell": 1}, "mean_difference": -0.07, "mean_absolute_difference_as_percent_of_the_mean_size": 3.2, "mean_absolute_difference_in_changes_between_members_as_percent_of_their_mean_size": null}, "RPBE against HSE06": {"on_each_member's_sign": {"agree": 2, "disagree": 0}, "on_each_pair's_order": {"agree": 0, "disagree": 0, "too_close_to_tell": 1}, "mean_difference": -0.31, "mean_absolute_difference_as_percent_of_the_mean_size": 14.0, "mean_absolute_difference_in_changes_between_members_as_percent_of_their_mean_size": null}}}, {"quantity": "the reverse barrier, in eV", "methods_and_checks": [{"for": ["50%: a dangling bond on Ge, backed by two Si and one Ge, with Si₀.₅Ge₀.₅"], "about": "Plane-wave PAW DFT, with waves that fade out about a cutoff of 510 eV and end at 561, the one k-point (¼, ¼, ¼) and 0.01 eV of Gaussian smearing. A learned potential proposed each route, and r²SCAN and HSE06 each relaxed its ends and its elastic band, unless a member's note says otherwise. The other hybrids are single points on HSE06's path, and the other functionals on r²SCAN's. Each member has its own lowest route, so the partner atoms can differ, as well as what the series changes. A route has a start and an end. Each is this route's own local minimum, with the reactants or the products side by side, and their lowest form can lie well under it. Against 10 measured activation energies of H₂'s reaction with dangling bonds and of the H's loss, with zero-point terms, HSE06 was 0.35 eV off on average (16% of their size). That missed our marks, but beat predicting no change between like cases. The others' mean misses were: HISS 0.36 eV (17%), r²SCAN 0.39 eV (18%). At the Si and Ge of a channel, its barriers counted from H₂ in the gas were on average 0.33 eV too low (21%), and its energies to free an H atom 0.48 eV too high (18%). Some of the measured barriers count from H₂ dissolved in the oxide, which could move that first error by 0.1 eV (6%) either way. Those are all in Si, SiGe, SiC or SiO₂, and no other material's, passivant's or step's energy was checked."}, {"for": ["75%: a dangling bond on Ge, backed by two Si and one Ge, with Si₀.₂₅Ge₀.₇₅"], "about": "Plane-wave PAW DFT, with waves that fade out about a cutoff of 510 eV and end at 561, the one k-point (¼, ¼, ¼) and 0.01 eV of Gaussian smearing. A learned potential proposed each route, and r²SCAN and HSE06 each relaxed its ends and its elastic band, unless a member's note says otherwise. The other hybrids are single points on HSE06's path, and the other functionals on r²SCAN's. Each member has its own lowest route, so the partner atoms can differ, as well as what the series changes. A route has a start and an end. Each is this route's own local minimum, with the reactants or the products side by side, and their lowest form can lie well under it. Against 10 measured activation energies of H₂'s reaction with dangling bonds and of the H's loss, with zero-point terms, HSE06 was 0.35 eV off on average (16% of their size). That missed our marks, but beat predicting no change between like cases. The others' mean misses were: HISS 0.36 eV (17%), r²SCAN 0.39 eV (18%). At the Si and Ge of a channel, its barriers counted from H₂ in the gas were on average 0.33 eV too low (21%), and its energies to free an H atom 0.48 eV too high (18%). Some of the measured barriers count from H₂ dissolved in the oxide, which could move that first error by 0.1 eV (6%) either way. Those are all in Si, SiGe, SiC or SiO₂, and no other material's, passivant's or step's energy was checked. On SiO₂ on relaxed Si₀.₂₅Ge₀.₇₅(001): The alloy's order has two planes of pure Ge and two of half Ge in turn, which a trend with depth will follow."}], "members": [{"member": "50%: a dangling bond on Ge, backed by two Si and one Ge, with Si₀.₅Ge₀.₅", "HSE06": 0.57, "HISS": 0.68, "r²SCAN": 0.55, "RPBE": 0.42}, {"member": "75%: a dangling bond on Ge, backed by two Si and one Ge, with Si₀.₂₅Ge₀.₇₅", "note": "In HSE06 the path passes a well of at least 0.26 eV, so it is more than one step, and only one of its tops was climbed. In r²SCAN the path passes a well of at least 0.25 eV, so it is more than one step, and only one of its tops was climbed.", "HSE06": 0.64, "HISS": 0.77, "r²SCAN": 0.62, "RPBE": 0.46}], "agreement": {"margin": 0.05, "all methods": {"on_each_member's_sign": {"agree": 2, "disagree": 0}, "on_each_pair's_order": {"agree": 0, "disagree": 0, "too_close_to_tell": 1}}, "HISS against HSE06": {"on_each_member's_sign": {"agree": 2, "disagree": 0}, "on_each_pair's_order": {"agree": 1, "disagree": 0}, "mean_difference": 0.12, "mean_absolute_difference_as_percent_of_the_mean_size": 19.8, "mean_absolute_difference_in_changes_between_members_as_percent_of_their_mean_size": 28.6}, "r²SCAN against HSE06": {"on_each_member's_sign": {"agree": 2, "disagree": 0}, "on_each_pair's_order": {"agree": 1, "disagree": 0}, "mean_difference": -0.02, "mean_absolute_difference_as_percent_of_the_mean_size": 3.3, "mean_absolute_difference_in_changes_between_members_as_percent_of_their_mean_size": 0.0}, "RPBE against HSE06": {"on_each_member's_sign": {"agree": 2, "disagree": 0}, "on_each_pair's_order": {"agree": 0, "disagree": 0, "too_close_to_tell": 1}, "mean_difference": -0.165, "mean_absolute_difference_as_percent_of_the_mean_size": 27.3, "mean_absolute_difference_in_changes_between_members_as_percent_of_their_mean_size": 42.9}}}, {"quantity": "the reaction energy, in eV", "methods_and_checks": [{"for": ["50%: a dangling bond on Ge, backed by two Si and one Ge, with Si₀.₅Ge₀.₅"], "about": "Plane-wave PAW DFT, with waves that fade out about a cutoff of 510 eV and end at 561, the one k-point (¼, ¼, ¼) and 0.01 eV of Gaussian smearing. A learned potential proposed each route, and r²SCAN and HSE06 each relaxed its ends and its elastic band, unless a member's note says otherwise. The other hybrids are single points on HSE06's path, and the other functionals on r²SCAN's. Each member has its own lowest route, so the partner atoms can differ, as well as what the series changes. A route has a start and an end. Each is this route's own local minimum, with the reactants or the products side by side, and their lowest form can lie well under it. Against 10 measured activation energies of H₂'s reaction with dangling bonds and of the H's loss, with zero-point terms, HSE06 was 0.35 eV off on average (16% of their size). That missed our marks, but beat predicting no change between like cases. The others' mean misses were: HISS 0.36 eV (17%), r²SCAN 0.39 eV (18%). At the Si and Ge of a channel, its barriers counted from H₂ in the gas were on average 0.33 eV too low (21%), and its energies to free an H atom 0.48 eV too high (18%). Some of the measured barriers count from H₂ dissolved in the oxide, which could move that first error by 0.1 eV (6%) either way. Those are all in Si, SiGe, SiC or SiO₂, and no other material's, passivant's or step's energy was checked."}, {"for": ["75%: a dangling bond on Ge, backed by two Si and one Ge, with Si₀.₂₅Ge₀.₇₅"], "about": "Plane-wave PAW DFT, with waves that fade out about a cutoff of 510 eV and end at 561, the one k-point (¼, ¼, ¼) and 0.01 eV of Gaussian smearing. A learned potential proposed each route, and r²SCAN and HSE06 each relaxed its ends and its elastic band, unless a member's note says otherwise. The other hybrids are single points on HSE06's path, and the other functionals on r²SCAN's. Each member has its own lowest route, so the partner atoms can differ, as well as what the series changes. A route has a start and an end. Each is this route's own local minimum, with the reactants or the products side by side, and their lowest form can lie well under it. Against 10 measured activation energies of H₂'s reaction with dangling bonds and of the H's loss, with zero-point terms, HSE06 was 0.35 eV off on average (16% of their size). That missed our marks, but beat predicting no change between like cases. The others' mean misses were: HISS 0.36 eV (17%), r²SCAN 0.39 eV (18%). At the Si and Ge of a channel, its barriers counted from H₂ in the gas were on average 0.33 eV too low (21%), and its energies to free an H atom 0.48 eV too high (18%). Some of the measured barriers count from H₂ dissolved in the oxide, which could move that first error by 0.1 eV (6%) either way. Those are all in Si, SiGe, SiC or SiO₂, and no other material's, passivant's or step's energy was checked. On SiO₂ on relaxed Si₀.₂₅Ge₀.₇₅(001): The alloy's order has two planes of pure Ge and two of half Ge in turn, which a trend with depth will follow."}], "members": [{"member": "50%: a dangling bond on Ge, backed by two Si and one Ge, with Si₀.₅Ge₀.₅", "HSE06": 1.65, "HISS": 1.8, "r²SCAN": 1.59, "RPBE": 1.48}, {"member": "75%: a dangling bond on Ge, backed by two Si and one Ge, with Si₀.₂₅Ge₀.₇₅", "note": "In HSE06 the path passes a well of at least 0.26 eV, so it is more than one step, and only one of its tops was climbed. In r²SCAN the path passes a well of at least 0.25 eV, so it is more than one step, and only one of its tops was climbed.", "HSE06": 1.58, "HISS": 1.73, "r²SCAN": 1.53, "RPBE": 1.45}], "agreement": {"margin": 0.05, "all methods": {"on_each_member's_sign": {"agree": 2, "disagree": 0}, "on_each_pair's_order": {"agree": 0, "disagree": 0, "too_close_to_tell": 1}}, "HISS against HSE06": {"on_each_member's_sign": {"agree": 2, "disagree": 0}, "on_each_pair's_order": {"agree": 1, "disagree": 0}, "mean_difference": 0.15, "mean_absolute_difference_as_percent_of_the_mean_size": 9.3, "mean_absolute_difference_in_changes_between_members_as_percent_of_their_mean_size": 0.0}, "r²SCAN against HSE06": {"on_each_member's_sign": {"agree": 2, "disagree": 0}, "on_each_pair's_order": {"agree": 1, "disagree": 0}, "mean_difference": -0.055, "mean_absolute_difference_as_percent_of_the_mean_size": 3.4, "mean_absolute_difference_in_changes_between_members_as_percent_of_their_mean_size": 14.3}, "RPBE against HSE06": {"on_each_member's_sign": {"agree": 2, "disagree": 0}, "on_each_pair's_order": {"agree": 0, "disagree": 0, "too_close_to_tell": 1}, "mean_difference": -0.15, "mean_absolute_difference_as_percent_of_the_mean_size": 9.3, "mean_absolute_difference_in_changes_between_members_as_percent_of_their_mean_size": 57.1}}}, {"quantity": "the top's height over the separated reactants, with the site neutral, any molecule in the gas and any carrier at the band edge of the material that each member names, in eV", "methods_and_checks": [{"for": ["50%: a dangling bond on Ge, backed by two Si and one Ge, with Si₀.₅Ge₀.₅"], "about": "Plane-wave PAW DFT, with waves that fade out about a cutoff of 510 eV and end at 561, the one k-point (¼, ¼, ¼) and 0.01 eV of Gaussian smearing. A learned potential proposed each route, and r²SCAN and HSE06 each relaxed its ends and its elastic band, unless a member's note says otherwise. The other hybrids are single points on HSE06's path, and the other functionals on r²SCAN's. Each member has its own lowest route, so the partner atoms can differ, as well as what the series changes. A route has a start and an end. Each is this route's own local minimum, with the reactants or the products side by side, and their lowest form can lie well under it. Against 10 measured activation energies of H₂'s reaction with dangling bonds and of the H's loss, with zero-point terms, HSE06 was 0.35 eV off on average (16% of their size). That missed our marks, but beat predicting no change between like cases. The others' mean misses were: HISS 0.36 eV (17%), r²SCAN 0.39 eV (18%). At the Si and Ge of a channel, its barriers counted from H₂ in the gas were on average 0.33 eV too low (21%), and its energies to free an H atom 0.48 eV too high (18%). Some of the measured barriers count from H₂ dissolved in the oxide, which could move that first error by 0.1 eV (6%) either way. Those are all in Si, SiGe, SiC or SiO₂, and no other material's, passivant's or step's energy was checked."}, {"for": ["75%: a dangling bond on Ge, backed by two Si and one Ge, with Si₀.₂₅Ge₀.₇₅"], "about": "Plane-wave PAW DFT, with waves that fade out about a cutoff of 510 eV and end at 561, the one k-point (¼, ¼, ¼) and 0.01 eV of Gaussian smearing. A learned potential proposed each route, and r²SCAN and HSE06 each relaxed its ends and its elastic band, unless a member's note says otherwise. The other hybrids are single points on HSE06's path, and the other functionals on r²SCAN's. Each member has its own lowest route, so the partner atoms can differ, as well as what the series changes. A route has a start and an end. Each is this route's own local minimum, with the reactants or the products side by side, and their lowest form can lie well under it. Against 10 measured activation energies of H₂'s reaction with dangling bonds and of the H's loss, with zero-point terms, HSE06 was 0.35 eV off on average (16% of their size). That missed our marks, but beat predicting no change between like cases. The others' mean misses were: HISS 0.36 eV (17%), r²SCAN 0.39 eV (18%). At the Si and Ge of a channel, its barriers counted from H₂ in the gas were on average 0.33 eV too low (21%), and its energies to free an H atom 0.48 eV too high (18%). Some of the measured barriers count from H₂ dissolved in the oxide, which could move that first error by 0.1 eV (6%) either way. Those are all in Si, SiGe, SiC or SiO₂, and no other material's, passivant's or step's energy was checked. On SiO₂ on relaxed Si₀.₂₅Ge₀.₇₅(001): The alloy's order has two planes of pure Ge and two of half Ge in turn, which a trend with depth will follow."}], "members": [{"member": "50%: a dangling bond on Ge, backed by two Si and one Ge, with Si₀.₅Ge₀.₅", "HSE06": 2.21, "HISS": 2.48, "r²SCAN": 2.14, "RPBE": 1.9}, {"member": "75%: a dangling bond on Ge, backed by two Si and one Ge, with Si₀.₂₅Ge₀.₇₅", "note": "In HSE06 the path passes a well of at least 0.26 eV, so it is more than one step, and only one of its tops was climbed. In r²SCAN the path passes a well of at least 0.25 eV, so it is more than one step, and only one of its tops was climbed.", "HSE06": 2.22, "HISS": 2.49, "r²SCAN": 2.15, "RPBE": 1.9}], "agreement": {"margin": 0.05, "all methods": {"on_each_member's_sign": {"agree": 2, "disagree": 0}, "on_each_pair's_order": {"agree": 0, "disagree": 0, "too_close_to_tell": 1}}, "HISS against HSE06": {"on_each_member's_sign": {"agree": 2, "disagree": 0}, "on_each_pair's_order": {"agree": 0, "disagree": 0, "too_close_to_tell": 1}, "mean_difference": 0.27, "mean_absolute_difference_as_percent_of_the_mean_size": 12.2, "mean_absolute_difference_in_changes_between_members_as_percent_of_their_mean_size": null}, "r²SCAN against HSE06": {"on_each_member's_sign": {"agree": 2, "disagree": 0}, "on_each_pair's_order": {"agree": 0, "disagree": 0, "too_close_to_tell": 1}, "mean_difference": -0.07, "mean_absolute_difference_as_percent_of_the_mean_size": 3.2, "mean_absolute_difference_in_changes_between_members_as_percent_of_their_mean_size": null}, "RPBE against HSE06": {"on_each_member's_sign": {"agree": 2, "disagree": 0}, "on_each_pair's_order": {"agree": 0, "disagree": 0, "too_close_to_tell": 1}, "mean_difference": -0.315, "mean_absolute_difference_as_percent_of_the_mean_size": 14.2, "mean_absolute_difference_in_changes_between_members_as_percent_of_their_mean_size": null}}}]}